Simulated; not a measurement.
{"formula": "CuGaO2", "space_group": "R-3m", "property": "dielectric response", "method": {"name": "r²SCAN perturbation theory, at 0 K", "program": "dft", "known_error": "In our tests against measurements, in r²SCAN, electronic permittivities over 5, in transition metals' compounds, were typically 16% too high (12 crystals), and static ones under 20 in those compounds were 13% off (10, mostly measured at room temperature)."}, "notes": ["In our tests on crystals that have gaps under 1.5 eV and no Pb or Bi, the electronic permittivity was up to 40% off.", "Our six compounds of Cu had electronic permittivities 15 to 38% too high.", "The indices and the reflectance, at normal incidence, hold well below the gap and above the vibrations, and the polarisability is by Clausius and Mossotti's relation. A single permittivity is a mean over directions, and the single index and the reflectance follow from the mean electronic permittivity. The principal indices are listed lowest first, and the birefringence is their spread.", "Tensors have x along a and y in the plane of a and b, and a Born tensor is that of the atom at its site's listed position, with a row for each direction of the field.", "The listed frequencies are harmonic, at Γ and transverse, with each degenerate set given once. Stability away from Γ wasn't calculated.", "The remaining notes are on the crystal's structure and ground state.", "r²SCAN puts Cu's and Ag's filled d levels too high, so such a compound's gap is typically 0.8 to 1.5 eV too narrow, and can close."], "values": {"static_permittivity": 9.82, "electronic_permittivity": 5.47, "ionic_permittivity": 4.35, "refractive_index": 2.34, "principal_refractive_indices": [2.129, 2.437, 2.437], "birefringence": 0.308, "reflectance_below_the_gap": 0.161, "electronic_polarisability_Å3_per_formula_unit": 6.22, "static_permittivity_tensor": [[11.3, 0, 0], [0, 11.3, 0], [0, 0, 6.95]], "electronic_permittivity_tensor": [[5.94, 0, 0], [0, 5.94, 0], [0, 0, 4.53]], "born_charges_e": [{"site": "Cu", "mean": 1.0, "tensor": [[0.7, 0, 0], [0, 0.7, 0], [0, 0, 1.6]]}, {"site": "Ga", "mean": 3.21, "tensor": [[3.42, 0, 0], [0, 3.42, 0], [0, 0, 2.8]]}, {"site": "O", "mean": -2.11, "tensor": [[-2.06, 0, 0], [0, -2.06, 0], [0, 0, -2.2]]}], "infrared_active_frequencies_cm-1": [133, 349, 388, 622], "permittivity_that_each_adds": [0.01, 0.1, 3.54, 0.71], "other_optical_frequencies_cm-1": [371, 726], "highest_polar_longitudinal_frequency_cm-1": 755}, "structure": {"cell": {"a": 2.966, "c": 17.148}, "sites": [["Cu", "3a", 0, 0, 0], ["Ga", "3b", 0, 0, 0.5], ["O", "6c", 0, 0, 0.1079]], "relaxed_in": "r²SCAN", "starting_structure": "a calculated one from the Materials Project"}, "measured": ["The measured highest Raman-active phonon that isn't an LO mode is 729 cm⁻¹, by Raman scattering (quoted by Salke et al., Vibrational Spectroscopy, 2015).", "A measured frequency includes anharmonicity, which a harmonic one leaves out, and a mode that the measurement doesn't see can lie higher."], "ground_state": {"method": "r²SCAN", "program": "dft", "energy_above_hull_meV_per_atom": 0, "magnetic_order": "none"}, "notes_on_the_results": {"notes": ["Of the 4.35 that the ions add to the mean permittivity, 3.54 comes from the vibration at 388 cm⁻¹ (kinetic energy 76% O and 23% Ga) and 0.71 from that at 622 cm⁻¹ (80% O and 14% Cu). The polar vibrations' mean frequency, weighted by what each adds and taken over inverse squares, is 407 cm⁻¹.", "The lowest optical vibration's kinetic energy is 60% Cu and 35% Ga, and the highest one's 100% O.", "The structure's symmetry forbids piezoelectricity."]}, "run_times": {"this_property": ["r²SCAN DFPT Γ-point phonons, permittivity and Born charges with their ground state (4 atoms, 432 k-points, 576-point k-mesh for the field's response in a reduced basis): 3.6 min on 4 vCPUs (Intel Xeon)."]}}